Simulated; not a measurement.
{"formula": "BaCaBe2(BO3)2F2", "space_group": "P-3c1", "property": "relaxed structure and formation energy", "method": {"name": "r²SCAN", "program": "dft", "known_error": "On oxides and halides in our tests, it missed measured formation enthalpies by 0.07 eV per atom and volumes by 1% on average. Its competing phases and elements may have used any of our builds. Put on one zero, their energies agreed within 0.13 meV per atom in nine of ten, but about one magnetic run in fifty ended in another state."}, "notes": ["A learned potential took the relaxation's first steps, and DFT finished it. No distortion of lower symmetry was looked for, except any that an order of spins or orbitals brings, so the crystal may be unstable against one.", "The hull is built from a list of measured and predicted phases of these elements, in the same method. Most of those were relaxed by a learned potential and then loosely by DFT, which in a few left the potential's cell as it was.", "Our list of phases has no other structure of this formula, so none was compared.", "The gap in r²SCAN is typically 20 to 30% too narrow, by our tests."], "values": {"formation_energy_eV_per_atom": -3.238, "energy_above_hull_meV_per_atom": 0, "cohesive_energy_eV_per_atom": 6.3, "band_gap_eV": 6.71, "gap_is_direct": false, "least_direct_gap_eV": 6.91, "density_g_per_cm3": 3.82, "volume_Å3_per_atom": 10.91, "magnetic_order": "none", "dimensions_of_bonding": 3, "is_polar": false, "nearest_neighbours_Å": {"B–O": 1.38, "Be–F": 1.61, "Ca–O": 2.36, "Ba–F": 2.74}, "neighbours": {"Ba": "6 F at 2.74 Å and 6 O at 3.05 Å [distorted BaF₆O₆ anticuboctahedron]", "Ca": "6 O at 2.36 Å [CaO₆ octahedron, angles 82 to 98°]", "Be": "1 F at 1.61 Å and 3 O at 1.61 Å [BeFO₃ tetrahedron, angles 105 to 113°]", "B": "3 O at 1.38 Å", "O": "1 B at 1.38 Å, 1 Be at 1.61 Å, 1 Ca at 2.36 Å and 1 Ba at 3.05 Å", "F": "1 Be at 1.61 Å and 3 Ba at 2.74 Å"}, "shortest_distances_of_other_pairs_Å": {"Ca–Be": 3.35, "Ba–Be": 3.39}, "lowest_mixture_of_other_formulas": [{"formula": "BaBe2(BO3)2", "space_group": "C2/c", "share_of_atoms": 0.786, "formation_energy_eV_per_atom": -2.955, "structure_is_from": "OQMD"}, {"formula": "CaF2", "space_group": "Fm-3m", "share_of_atoms": 0.214, "formation_energy_eV_per_atom": -4.245, "structure_is_from": "the Materials Project"}], "energy_above_that_mixture_meV_per_atom": -7}, "structure": {"cell": {"a": 4.69, "c": 16.041}, "sites": [["Ba", "2a", 0, 0, 0.25], ["Ca", "2b", 0, 0, 0], ["Be", "4d", "1/3", "2/3", 0.1226], ["B", "4d", "1/3", "2/3", 0.4024], ["O", "12g", 0.024, 0.3922, 0.4038], ["F", "4d", "1/3", "2/3", 0.2231]], "relaxed_in": "r²SCAN", "before_relaxation": {"source": "a calculated one from the Open Quantum Materials Database", "space_group": "P-3c1", "cell": {"a": 4.682, "c": 15.788}, "sites": [["Ba", "2a", 0, 0, 0.25], ["Ca", "2b", 0, 0, 0], ["Be", "4d", "1/3", "2/3", 0.1227], ["B", "4d", "1/3", "2/3", 0.4025], ["O", "12g", 0.0234, 0.3902, 0.404], ["F", "4d", "1/3", "2/3", 0.2253]]}}, "notes_on_the_results": {"notes": ["Through its 6 O and 6 F, Ba shares faces with 2 Ca, edges with 6 Ba and 6 Be, and corners with 6 B. Through its 6 O, Ca shares faces with 2 Ba, and corners with 6 Be and 6 B. Through its 3 O and 1 F, Be shares edges with 3 Ba, and corners with 3 Ca and 3 B. Through its 3 O, B shares corners with 3 Ba, 3 Ca and 3 Be.", "The formation energy is relative to bcc Ba, fcc Ca, hcp Be, α-rhombohedral B, O₂ molecules and F₂ molecules.", "The BaBe₂(BO₃)₂ in the mixture lies 3 meV per atom below a measured form, which is in space group Fddd (COD 4331429).", "No moments survive from a start with parallel spins.", "The band gap is indirect, from M to Γ. The least direct gap lies at Γ."]}, "run_times": {"relaxation_and_ground_state": ["The learned potential PET-MAD, first guess at the structure, which DFT may not use (28 atoms): 11 s on 4 vCPUs (Intel Xeon).", "r²SCAN single point, 2 runs (28 atoms): 7 s (36 k-points, spin-polarised) and 11 s (144 k-points) on 4 vCPUs (AMD EPYC).", "r²SCAN relaxation (28 atoms, 36 k-points, 6 steps): 7 s on 16 vCPUs (Intel Xeon).", "r²SCAN single point with band energies, 2 runs (28 atoms, 36 k-points): 4 s (bands at 27 k-points) and 12 s (bands at 50 k-points) on 16 vCPUs.", "Together these used 8.1 vCPU-minutes."]}}